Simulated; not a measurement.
{"formula": "K2UZr2Te6", "space_group": "C2/m", "property": "relaxed structure and formation energy", "method": {"name": "r²SCAN+rVV10", "program": "dft", "known_error": "On compounds of Pa to Cm in our tests, with or without rVV10, it missed over 50 measured formation enthalpies by 0.07 to 0.08 eV per atom and 147 volumes by 2.2% on average. Its competing phases and elements may have used any of our builds. Put on one zero, their energies agreed within 0.13 meV per atom in nine of ten, but about one magnetic run in fifty ended in another state."}, "notes": ["A learned potential took the relaxation's first steps, and DFT finished it. No distortion of lower symmetry was looked for, except any that an order of spins or orbitals brings, so the crystal may be unstable against one.", "The values with spin–orbit coupling rest on a further run, with no atom moved and the spins started along c. All the others leave it out. With Pa to Cm we haven't tested the coupling's effect on the formation energy against measurement, and it can differ much between functionals and between programs.", "The hull is built from a list of measured and predicted phases of these elements, in the same method. Most of those were relaxed by a learned potential and then loosely by DFT, which in a few left the potential's cell as it was.", "In our tests the cohesive energies of 22 transition metals missed by 0.4 eV per atom on average, and a compound carries its elements' errors in proportion.", "In our tests the cohesive energies of Th to Cm missed by up to 1 eV per atom.", "The states at the Fermi level are averaged over about 0.1 eV.", "A label such as Te1 counts that element's sites, in the structure's order.", "The formation energy is relative to bcc K, α-U, ω-Zr (lower in r²SCAN+rVV10 than its usual form) and trigonal Te.", "Our list of phases has no other structure of this formula, so none was compared.", "A partly filled 5f shell has several states in r²SCAN, and a calculation can end in one that is up to 0.1 eV per atom above the lowest, with another gap and another ranking of the magnetic orders. In our tests, r²SCAN's volumes for metals with moments on uranium ran from 4% too small to 7% too large.", "The moments on uranium are the spins alone, without the orbital moment, which opposes the spin and is usually as large or larger. The real moments on uranium, and their order, may be quite different, and in many such metals they vanish.", "Uranium has no stable isotope, so this crystal is radioactive.", "DFT can miss strong correlation in the 5f bands of uranium, so the real states at the Fermi level may be quite different.", "r²SCAN+rVV10 can give a metal moments that are too large, or that the real one lacks, and can choose the wrong order."], "caution": "Some of these results are doubtful; see the notes after them.", "structure": {"cell": {"a": 7.279, "b": 12.683, "c": 8.688, "beta": 105.56}, "sites": [["K", "4g", 0, 0.16, 0], ["U", "2c", 0, 0, 0.5], ["Zr", "4h", 0, 0.3323, 0.5], ["Te", "4i", 0.2889, 0, 0.2909], ["Te", "8j", 0.2434, 0.1741, 0.7092]], "relaxed_in": "r²SCAN+rVV10", "before_relaxation": {"source": "a calculated one from the Alexandria database", "space_group": "C2/m", "cell": {"a": 7.253, "b": 12.62, "c": 8.934, "beta": 105.36}, "sites": [["K", "4g", 0, 0.1622, 0], ["U", "2c", 0, 0, 0.5], ["Zr", "4h", 0, 0.3319, 0.5], ["Te", "4i", 0.2826, 0, 0.2959], ["Te", "8j", 0.2408, 0.1713, 0.7055]]}}, "values": {"formation_energy_eV_per_atom": -1.157, "energy_above_hull_meV_per_atom": 25, "cohesive_energy_eV_per_atom": 4.32, "band_gap_eV": 0.0, "states_at_fermi_level_per_eV_per_atom": 0.34, "unenhanced_sommerfeld_coefficient_mJ_per_K2_per_mol_of_atoms": 0.81, "density_g_per_cm3": 5.43, "volume_Å3_per_atom": 35.12, "magnetic_order": "antiferromagnetic", "kind_of_order_is_decided_in_this_method": false, "net_moment_μB_per_formula_unit": 0.0, "formation_energy_with_spin_orbit_eV_per_atom": -1.145, "band_gap_with_spin_orbit_eV": 0.0, "states_at_fermi_level_with_spin_orbit_per_eV_per_atom": 0.36, "dimensions_of_bonding": 3, "is_polar": false, "nearest_neighbours_Å": {"Zr–Te": 2.94, "U–Te": 3.1, "K–Te": 3.43}, "neighbours": {"K": "6 Te (2 at 3.43, 2 at 3.46 and 2 at 3.48 Å) [KTe₆ octahedron, angles 73 to 109°]", "U": "6 Te (4 at 3.10 and 2 at 3.13 Å) [UTe₆ octahedron]", "Zr": "6 Te (2 at 2.94, 2 at 2.95 and 2 at 2.96 Å) [ZrTe₆ octahedron, angles 87 to 95°]", "Te1": "2 Zr at 2.95 Å, 1 U at 3.13 Å and 2 K at 3.48 Å", "Te2": "2 Zr at 2.94 and 2.96 Å, 1 U at 3.10 Å and 2 K at 3.43 and 3.46 Å"}, "lowest_mixture_of_other_formulas": [{"formula": "KZr2Te4", "space_group": "C2/m", "share_of_atoms": 0.636, "formation_energy_eV_per_atom": -1.144, "structure_is_by_analogy": true}, {"formula": "KUTe2", "space_group": "R-3m", "share_of_atoms": 0.364, "formation_energy_eV_per_atom": -1.249, "structure_is_from": "Alexandria"}], "energy_above_that_mixture_meV_per_atom": 25}, "notes_on_the_results": {"notes": ["Through its 6 Te, U shares edges with 6 Zr. Through its 6 Te, Zr shares edges with 3 U and 3 Zr. That count leaves out K.", "The magnetic order is undecided, since the lowest states are too close to rank with confidence."]}, "run_times": {"relaxation_and_ground_state": ["The learned potential PET-OMat, first guess at the structure, which DFT may not use (11 atoms): 9 s on 4 vCPUs (AMD EPYC).", "r²SCAN+rVV10 single point (11 atoms, 30 k-points, spin-polarised): 2.1 min on 4 vCPUs (Intel Xeon).", "r²SCAN+rVV10 single point, 12 runs (spin-polarised, light settings): from 23 s (11 atoms, 144 k-points) to 2.0 min (22 atoms, 72 k-points) on 16 vCPUs, summing to 13 min.", "r²SCAN+rVV10 relaxation, 5 runs (spin-polarised): from 3.3 min (11 atoms, 96 k-points, 6 steps) to 8.6 min (22 atoms, 120 k-points, 2 steps) on 16 vCPUs, summing to 25 min.", "r²SCAN+rVV10 single point, 5 runs (light settings): from 5 s (11 atoms, 120 k-points) to 98 s (22 atoms, 72 k-points, spin-polarised) on 16 vCPUs, summing to 4.3 min.", "r²SCAN+rVV10 single point with band energies (22 atoms, 120 k-points, bands at 120 k-points, spin-polarised): 5.9 min on 16 vCPUs (Intel Xeon).", "r²SCAN+rVV10 single point with density of states (22 atoms, 30 k-points, 240-point k-mesh for the density of states, spin-polarised): 2.6 min on 16 vCPUs (Intel Xeon).", "r²SCAN+rVV10+SOC single point with density of states (22 atoms, 30 k-points, 240-point k-mesh for the density of states): 38 min on 16 vCPUs (Intel Xeon).", "Together these used 24 vCPU-hours."]}}